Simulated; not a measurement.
{"formula": "C15H12Cl2N2O3", "space_group": "Cc", "property": "band gap", "method": {"name": "HSE06, without phonons or spin–orbit coupling, but for the values that name the coupling", "program": "dft", "known_error": ""}, "notes": ["Coordinates of k are in the reciprocal axes of the conventional cell."], "values": {"band_gap_eV": 3.28, "gap_type": "direct", "valence_top_at": "zone-boundary point k = (0, 1, 0)", "conduction_bottom_at": "zone-boundary point k = (0, 1, 0)", "least_direct_gap_eV": 3.28, "band_gap_with_spin_orbit_eV": 3.28}, "structure": {"cell": {"a": 10.325, "b": 12.654, "c": 10.682, "beta": 95.04}, "sites": [["C", "4a", 0, 0.0188, 0], ["C", "4a", 0.0087, 0.1034, 0.0829], ["C", "4a", 0.0272, 0.276, 0.2469], ["C", "4a", 0.1482, 0.3612, 0.7936], ["C", "4a", 0.1585, 0.2713, 0.7212], ["C", "4a", 0.1912, 0.3575, 0.9208], ["C", "4a", 0.2117, 0.1773, 0.7721], ["C", "4a", 0.2451, 0.2667, 0.9749], ["C", "4a", 0.2553, 0.1758, 0.9016], ["C", "4a", 0.3049, 0.0795, 0.9609], ["C", "4a", 0.3581, 0.1812, 0.3642], ["C", "4a", 0.3989, 0.3697, 0.339], ["C", "4a", 0.4047, 0.2828, 0.4203], ["C", "4a", 0.444, 0.4682, 0.3779], ["C", "4a", 0.4593, 0.298, 0.545], ["H", "4a", 0.0217, 0.3538, 0.2897], ["H", "4a", 0.0388, 0.057, 0.5321], ["H", "4a", 0.0573, 0.0929, 0.1758], ["H", "4a", 0.1285, 0.2527, 0.2431], ["H", "4a", 0.1044, 0.4321, 0.7521], ["H", "4a", 0.2552, 0.0333, 0.7557], ["H", "4a", 0.2773, 0.2629, 0.074], ["H", "4a", 0.3322, 0.0799, 0.062], ["H", "4a", 0.3579, 0.3574, 0.2433], ["H", "4a", 0.3734, 0.104, 0.5369], ["H", "4a", 0.4347, 0.4659, 0.8133], ["H", "4a", 0.4763, 0.2814, 0.8014], ["O", "4a", 0.2189, 0.0925, 0.6986], ["O", "4a", 0.3262, 0.1719, 0.2507], ["O", "4a", 0.4637, 0.2135, 0.6232], ["N", "4a", 0.3111, 0.0037, 0.3917], ["N", "4a", 0.3514, 0.0961, 0.4426], ["Cl", "4a", 0.0985, 0.2722, 0.5649], ["Cl", "4a", 0.1703, 0.4686, 0.0124]], "relaxed_in": "r²SCAN+rVV10", "starting_structure": "a measured one from the Crystallography Open Database"}, "ground_state": {"method": "r²SCAN+rVV10", "program": "dft", "energy_above_hull_meV_per_atom": 321, "band_gap_eV": 2.54, "magnetic_order": "none"}, "notes_on_the_results": {"notes": ["The valence bands are as high at the zone-boundary point k = (0.5, 0.5, 0), to within 0.01 eV.", "Spin–orbit coupling doesn't change the gap in r²SCAN on this structure, and so is taken not to change HSE06's.", "The remaining notes are on the crystal's structure and ground state.", "Its volume ends 7% smaller than in the measured structure from which it began. The calculation leaves out thermal and zero-point expansion."]}, "run_times": {"this_property": ["HSE06 single point with band energies (68 atoms, 18 k-points, bands at 5 k-points): 75 s on 32 vCPUs (Intel Xeon).", "r²SCAN single point, 2 runs (68 atoms): 7 s (18 k-points) and 23 s (63 k-points) on 16 vCPUs (AMD EPYC).", "r²SCAN single point with band energies, 2 runs (68 atoms, 18 k-points): 18 s (bands at 28 k-points) and 26 s (bands at 53 k-points) on 16 vCPUs (AMD EPYC).", "r²SCAN+SOC single point with band energies (68 atoms, 18 k-points, with a search for the band edges over many further k-points): 94 s on 16 vCPUs (AMD EPYC).", "Together these used 85 vCPU-minutes.", "Of these, the runs added for a study of the band edges with spin–orbit coupling (methods run: r²SCAN, r²SCAN+SOC) used 45 vCPU-minutes.", "A calculation may also rest on runs that weren't added for it."]}}